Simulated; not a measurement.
{"formula": "La2Co2Ni15", "space_group": "R-3m", "property": "electric field gradients and quadrupole couplings", "method": {"name": "r²SCAN", "program": "our DFT code", "known_error": "In our tests on 74 crystals, none a known magnet or with a U, 83 quadrupole couplings lay typically 10% from the measured ones, but small ones can be far off, and in four salts with nearly degenerate d orbitals Fe's Mössbauer splittings were mostly 1.6 to 3 times too large."}, "notes": ["The gradients are for atoms at rest. Vzz is the tensor's principal value of largest size. A coupling is the size of eQVzz/h, for the isotope's tabulated quadrupole moment Q (Stone, IAEA, INDC(NDS)-0833, 2021). A site's number counts its element's sites in the structure's order.", "The gradients are those of the magnetic state, whose order, uneven filling of the orbitals or slight distortion can give a site a gradient or an asymmetry that the structure's symmetry forbids. Where it makes a site's atoms differ, the largest is given. An NQR line leaves out the hyperfine field of that order, which would split it.", "The remaining notes are on the crystal's structure and ground state.", "r²SCAN puts the magnetic metals Cr, Fe and Co too low in energy beside many of their compounds, so one that has been made can seem unstable, most of all where that element is among its competing phases.", "r²SCAN can give a metal moments that are too large, or that the real one lacks, and can choose the wrong order."], "caution": "Some of these results are doubtful; see the notes after them.", "structure": {"cell": {"a": 8.343, "c": 12.109}, "sites": [["La", "6c", 0, 0, 0.3426], ["Co", "6c", 0, 0, 0.0947], ["Ni", "9d", 0.5, 0, 0.5], ["Ni", "18f", 0.287, 0, 0], ["Ni", "18h", 0.1636, 0.8364, 0.1762]], "relaxed_in": "r²SCAN", "starting_structure": "a calculated one from the Alexandria database"}, "values": {"sites": {"La": {"Vzz_1e21_V_per_m2": 6.66, "asymmetry": 0.0, "isotope": "139La", "quadrupole_coupling_size_MHz": 33.2, "highest_NQR_line_MHz": 7.11}, "Co": {"Vzz_1e21_V_per_m2": -0.24, "asymmetry": 0.0, "Vzz_axis": "along c (towards a neighbouring Co)", "isotope": "59Co", "quadrupole_coupling_size_MHz": 2.39, "highest_NQR_line_MHz": 0.512}, "Ni1": {"Vzz_1e21_V_per_m2": 0.9, "asymmetry": 0.07, "isotope": "61Ni", "quadrupole_coupling_size_MHz": 3.52, "highest_NQR_line_MHz": 1.76}, "Ni2": {"Vzz_1e21_V_per_m2": -1.92, "asymmetry": 0.96, "isotope": "61Ni", "quadrupole_coupling_size_MHz": 7.5, "highest_NQR_line_MHz": 4.29}, "Ni3": {"Vzz_1e21_V_per_m2": -2.6, "asymmetry": 0.47, "isotope": "61Ni", "quadrupole_coupling_size_MHz": 10.2, "highest_NQR_line_MHz": 5.27}}}, "ground_state": {"method": "r²SCAN", "program": "our DFT code", "energy_above_hull_meV_per_atom": 39, "magnetic_order": "ferromagnetic"}, "notes_on_the_results": {"notes": ["By Löwdin's projections, Co's d orbitals hold 7.72 electrons, and dxy + dx²−y² − (dxz + dyz)/2 − dz² is −0.10, with z along the axis of Vzz. These counts move charge from anions to cations, so they compare only between sites with like neighbours, and to about 0.03 electron. A positive imbalance makes Vzz more positive, but uneven p orbitals, which aren't counted, often outweigh it.", "The gradient at Ni1, Ni2 and Ni3 is less sure than the known error says. In our repeats of gradients over 0.3 × 10²¹ V/m² that passed our other checks, our DFT code's and VASP's sizes differed by over a quarter at 17 of 48 sites of Ni and 12 of 44 of Ir, against 4% of all others.", "At La, Ni1, Ni2 and Ni3, a coarser mesh of k-points may change the gradient by up to a quarter, or by 0.04 × 10²¹ V/m² where it is small.", "Where the asymmetry is near 1, Vzz's sign and axis say little."]}, "run_times": {"this_property": ["Our DFT code, r²SCAN single point with electric field gradients, 2 runs (19 atoms, spin-polarised): 2.3 min (400 k-points) and 4.0 min (864 k-points) on 16 vCPUs (Intel Xeon).", "Our DFT code, r²SCAN single point (19 atoms, 400 k-points, spin-polarised): 2.1 min on 16 vCPUs (Intel Xeon).", "Together these used 2.2 vCPU-hours."]}}